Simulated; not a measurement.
{"formula": "CuHg(SeO3)2", "space_group": "P2_1/c", "property": "the band gap in LAK, TASK, mTASK or HLE17, semilocal stand-ins for a hybrid", "method": {"name": "a meta-GGA made for gaps, starting from the crystal as relaxed in r²SCAN", "program": "VASP 6.6.1", "settings": {"functional": "LAK"}, "run_in": "LAK", "in_general": "Each meta-GGA is self-consistent on the ground state's structure and magnetic order, without spin–orbit coupling. Against measured gaps, our mean signed errors for s–p semiconductors and for insulators over 4.5 eV were: TASK +0.1 and −0.5 eV, mTASK +0.4 and +0.5, LAK −0.2 and −2.4, HLE17 −0.3 and −1.7, and r²SCAN −0.6 and −2.5. All were low for oxides with empty d shells, and TASK averaged −0.7 in oxides and fluorides. VASP gives the levels, and our own scripts find the band edges. Any check in GPAW calls Libxc through a wrapper of our own for LAK and HLE17, and makes some of its PAW files afresh."}, "structure": {"cell": {"a": 7.568, "b": 10.494, "c": 7.494, "beta": 94.72}, "sites": [["Cu", "4e", 0.1837, 0.0845, 0.4796], ["Hg", "4e", 0.2402, 0.0576, 0.0111], ["Se", "4e", 0.0673, 0.7188, 0.7452], ["Se", "4e", 0.4487, 0.6051, 0.1876], ["O", "4e", 0.0376, 0.6215, 0.922], ["O", "4e", 0.0458, 0.6132, 0.5692], ["O", "4e", 0.1356, 0.2087, 0.285], ["O", "4e", 0.2895, 0.0111, 0.7033], ["O", "4e", 0.367, 0.014, 0.3427], ["O", "4e", 0.4916, 0.6358, 0.4102]], "relaxed_in": "r²SCAN", "starting_structure": "a measured one from the Crystallography Open Database"}, "values": {"band_gap_in_LAK_in_eV": 2.08, "excess_of_the_least_direct_gap_over_the_band_gap_in_LAK_in_eV": 0}, "notes_on_the_results": {"notes": ["Band gap in LAK, by VASP, on the structure and in the magnetic order that r²SCAN gave: 2.08 eV, direct. That is in the zone of the magnetic cell, which is twice as large as the crystal's primitive cell and folds its bands.", "Band gap in r²SCAN itself, by our DFT code in the ground state: 1.72 eV, direct.", "Moments within atomic spheres in LAK: Cu 0.72 μB (r²SCAN has 0.68)."]}, "run_times": {"this_calculation": ["VASP, LAK ground state and band-edge search, including its r²SCAN start (80 atoms, 12 k-points, spin-polarised): 4.4 h on 60 vCPUs (Intel Xeon)."]}}